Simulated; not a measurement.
{"formula": "Eu4Bi3", "space_group": "I-43d", "property": "magnetic ground state among collinear orders", "method": {"name": "r²SCAN+rVV10", "program": "dft", "known_error": "On compounds whose moments are Eu's in our tests, it told rightly whether a magnet has a net moment or is an antiferromagnet in 40 of 65, gave a net moment to 25 of the 51 antiferromagnets, and gave moments to all 6 that have no magnetic order. Its competing phases and elements may have used any of our builds. Put on one zero, their energies agreed within 0.13 meV per atom in nine of ten, but about one magnetic run in fifty ended in another state."}, "notes": ["The moments are spins alone, and a site's is that within a sphere whose radius is about 0.4 of its atom's shortest bond.", "The values with spin–orbit coupling rest on a further run, with no atom moved and the spins started along c. All the others leave it out.", "r²SCAN can make the volume of a compound of divalent Eu 5% too small."], "caution": "Some of these results are doubtful; see the notes after them.", "values": {"magnetic_order": "antiferromagnetic", "kind_of_order_is_decided_in_this_method": false, "net_moment_μB_per_formula_unit": 0.0, "site_moments_μB": {"Eu": [6.83, -6.83], "Bi": [0.06, -0.06, 0.0]}, "with_spin_orbit": {"sizes_of_spin_moments_μB": {"Eu": 6.8}}, "without_it_on_the_same_k_points": {"sizes_of_spin_moments_μB": {"Eu": 6.83}}, "list_of_orders": [{"order": "the ground state's order (spins opposed in 1/3 of the Eu–Eu pairs at 3.76 Å)", "energy_meV_per_magnetic_atom": -0.3}, {"order": "parallel spins", "energy_meV_per_magnetic_atom": 0}, {"order": "spins opposed in 1/4 of the Eu–Eu pairs at 3.76 Å", "energy_meV_per_magnetic_atom": 1.8}, {"order": "spins opposed in half of the Eu–Eu pairs at 3.76 Å", "energy_meV_per_magnetic_atom": 2.0}, {"order": "spins opposed in all of the Eu–Eu pairs at 3.76 Å", "energy_meV_per_magnetic_atom": 8.3}]}, "structure": {"cell": {"a": 9.81}, "sites": [["Eu", "16c", 0.0725, 0.0725, 0.0725], ["Bi", "12a", 0.375, 0, 0.25]], "relaxed_in": "r²SCAN+rVV10", "starting_structure": "a calculated one from the Materials Project"}, "measured": ["The measured magnetic order is antiferromagnetic, by magnetic susceptibility, at low temperature (Wang et al., Zeitschrift für Anorganische und Allgemeine Chemie, 1996).", "A real order can be non-collinear, or repeat over a longer distance than any of the few arrangements that are calculated."], "ground_state": {"method": "r²SCAN+rVV10", "program": "dft", "energy_above_hull_meV_per_atom": 0}, "notes_on_the_results": {"notes": ["By their coarse meshes of k-points, the list's energies can be several meV off.", "The magnetic order is undecided, since the lowest states are too close to rank with confidence. One of them has a net moment of 27.1 μB per formula unit, and the values are for another. Spins are opposed in 1/3 of the Eu–Eu pairs at 3.76 Å and in half at 4.25 Å.", "This is the lowest state found from 16 collinear starts. The list's distances and energies, per Eu, are from rougher runs with fewer k-points, on the structure relaxed from parallel spins. With the full k-points, and relaxed only where that promised a gain, this state lies 0.6 meV per Eu below parallel spins. Relaxing this order promised next to no gain, so its structure is the one to which the parallel start relaxed. The list leaves out further states, from +2.1 up.", "r²SCAN puts europium's filled 4f states too high, which often closes a gap. In that functional the crystal's electrons nearly fill whole bands, so the real one may well be a semiconductor.", "Spin–orbit coupling takes the ground state's density of states at the Fermi level from 1.36 to 2.80 per eV per atom. So large a change may come from a sharp peak, and is then unreliable.", "r²SCAN+rVV10 can choose the wrong magnetic order in a metal."]}}